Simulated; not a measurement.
{"formula": "ScMgPt2", "space_group": "Fm-3m", "property": "orbital make-up of the electronic states", "method": {"name": "r²SCAN, with Löwdin's projections of the states", "program": "our DFT code", "known_error": "In our tests on 61 crystals, our DFT code and VASP agreed within 0.05 eV on a centre and 1 point on a share nine times in ten, but another choice of orbitals often changes a share by 10 to 60% of itself, and typically moves a centre by 0.1 eV, or by 0.3 for an early metal's d and 0.7 for a metal's p."}, "notes": ["Our DFT code projects the states on free atoms' orbitals, made orthogonal by Löwdin's method, and our own script averages over energy, so counts and shares are approximate.", "A shell's centre is the mean energy of the middle 80% of its filled states, over all its element's atoms, and its marks are the means around their 10% and 90% points. Its count includes its share of the bonds, so a formally empty shell has one too.", "Energies are from the Fermi level, and states are counted down to −12 eV, or −17 for Sc 3d. A shell may have gaps between its marks, so its centre is a mean and needn't be a level. Weight in a distant band can pull a mark far out, and the centre too.", "Densities of states are of both spins, and are converged to about 5%, except beside narrow peaks and in dips. Those at the Fermi level are averaged over about 0.1 eV, so beside a steep edge they take in its tail.", "The d shell of Sc is wide enough to take in part of the neighbours' states, so its weight in the filled states and at the Fermi level can be too high.", "These states are calculated without spin–orbit coupling, which would split Pt 5d."], "caution": "Some of these results are doubtful; see the notes after them.", "values": {"filled_shells": {"Sc 3d": {"electrons_per_atom": 1.9, "centre_eV": -3.15, "lower_mark_eV": -5.3, "upper_mark_eV": -0.4}, "Pt 5d": {"electrons_per_atom": 9.2, "centre_eV": -3.57, "lower_mark_eV": -4.9, "upper_mark_eV": -2.1}}, "states_at_the_fermi_level_per_eV_per_atom": 0.48, "mean_states_per_eV_per_atom_in_ranges_from_the_fermi_level": {"−1.5 to 0 eV": 0.35, "−0.3 to 0 eV": 0.47, "0 to 0.3 eV": 0.46, "0 to 1.5 eV": 0.48}, "shares_at_the_fermi_level_percent": {"Sc 3d": 33, "Pt 5d": 25, "the rest": 42}, "states_at_the_fermi_level_per_eV_per_atom_of_its_element": {"Sc 3d": 0.63, "Pt 5d": 0.24}}, "structure": {"cell": {"a": 6.435}, "sites": [["Sc", "4a", 0, 0, 0], ["Mg", "4b", 0.5, 0.5, 0.5], ["Pt", "8c", 0.25, 0.25, 0.25]], "relaxed_in": "r²SCAN", "starting_structure": "a calculated one from the Open Quantum Materials Database"}, "ground_state": {"method": "r²SCAN", "program": "our DFT code", "energy_above_hull_meV_per_atom": 13, "magnetic_order": "none"}, "notes_on_the_results": {"notes": ["Within 1.5 eV of the Fermi level the density of states, per eV and atom and averaged over about 0.1 eV, is highest (0.63) at +1.45 eV. Within 1.5 eV of the Fermi level it is lowest (0.22) at −0.70 eV.", "The rest of the states lies in shells that aren't named, such as most elements' outer s, or in no orbital, as between the atoms. At the Fermi level it is so large that the named shells are a poor description. Most metals' empty p shells aren't projected on, so their neighbours' counts and shares take in part of that weight.", "The remaining notes are on the crystal's structure and ground state.", "The crystal lies 13 meV per atom above another structure of this formula, one from OQMD in space group P4/mmm."]}, "run_times": {"this_property": ["Our DFT code, r²SCAN single point with density of states (4 atoms, 10×10×10 k-mesh, 18×18×18 k-mesh for the density of states): 13 s on 4 vCPUs (AMD EPYC)."]}}